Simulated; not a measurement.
{"formula": "Y6Ag2Ge", "space_group": "P-62m", "property": "electric field gradients and quadrupole couplings", "method": {"name": "r²SCAN", "program": "dft", "known_error": "These runs use the DFT code's usual PAW data, as the ground state did."}, "notes": ["The gradients are for atoms at rest. Vzz is the tensor's principal value of largest size. A coupling is the size of eQVzz/h, for the isotope's tabulated quadrupole moment Q (Stone, IAEA, INDC(NDS)-0833, 2021). A site's number counts its element's sites in the structure's order.", "The gradients are those of the magnetic state, whose order, uneven filling of the orbitals or slight distortion can give a site a gradient or an asymmetry that the structure's symmetry forbids. Where it makes a site's atoms differ, the largest is given. An NQR line leaves out the hyperfine field of that order, which would split it.", "The remaining notes are on the crystal's structure and ground state.", "r²SCAN can give a metal moments that are too large, or that the real one lacks, and can choose the wrong order."], "caution": "Some of these results are doubtful; see the notes after them.", "structure": {"cell": {"a": 8.255, "c": 4.126}, "sites": [["Y", "3f", 0.2535, 0, 0], ["Y", "3g", 0.5981, 0, 0.5], ["Ag", "2c", "1/3", "2/3", 0], ["Ge", "1b", 0, 0, 0.5]], "relaxed_in": "r²SCAN", "starting_structure": "a calculated one from the Open Quantum Materials Database"}, "values": {"sites": {"Y1": {"Vzz_1e21_V_per_m2": -2.4, "asymmetry": 0.89}, "Y2": {"Vzz_1e21_V_per_m2": 3.23, "asymmetry": 0.0}, "Ag": {"Vzz_1e21_V_per_m2": 2.7, "asymmetry": 0.0}, "Ge": {"Vzz_1e21_V_per_m2": -6.87, "asymmetry": 0.0, "Vzz_axis": "along c", "isotope": "73Ge", "quadrupole_coupling_size_MHz": 32.6, "highest_NQR_line_MHz": 5.43}}}, "ground_state": {"method": "r²SCAN", "program": "dft", "energy_above_hull_meV_per_atom": 69, "magnetic_order": "ferromagnetic"}, "notes_on_the_results": {"notes": ["By Löwdin's projections in the DFT code, Ge's p orbital along the axis of Vzz holds 1.15 electrons, and the two across it 1.13 each on average. These counts move charge from anions to cations, so they compare only between sites with like neighbours, and to about 0.03 electron. In our tests an imbalance of under 0.2 electron followed the gradient poorly.", "At Y1, Y2 and Ag, a coarser mesh of k-points may change the gradient by up to a quarter, or by 0.04 × 10²¹ V/m² where it is small.", "Where the asymmetry is near 1, Vzz's sign and axis say little."]}, "run_times": {"this_property": ["r²SCAN single point with electric field gradients (9 atoms, 2,000 k-points, spin-polarised): 3.6 min on 16 vCPUs (Intel Xeon).", "r²SCAN single point with electric field gradients on a coarser k-mesh as a check (9 atoms, 1,024 k-points, spin-polarised): 8.0 min on 4 vCPUs (Intel Xeon).", "r²SCAN single point, 2 runs (9 atoms, 432 k-points, spin-polarised): 2.7 to 6.1 min each on 4 vCPUs (Intel Xeon).", "Together these used 2.1 vCPU-hours."]}}